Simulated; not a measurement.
{"formula": "LaIrPtP2", "space_group": "P4/nmm", "property": "relaxed structure and formation energy", "method": {"name": "r²SCAN", "program": "our DFT code", "known_error": "On compounds other than oxides and halides in our tests, it missed measured formation enthalpies by 0.06 eV per atom and volumes by 1.6% on average. Its competing phases and elements may have used one too. Put on one zero, their energies agreed within 0.13 meV per atom in nine of ten, but about one magnetic run in fifty ended in another state."}, "notes": ["A learned potential took the relaxation's first steps, and DFT finished it. No distortion of lower symmetry was looked for, except any that an order of spins or orbitals brings, so the crystal may be unstable against one.", "The values with spin–orbit coupling rest on a further run, with no atom moved. All the others leave it out. In our tests on six compounds, our DFT code and VASP differed by 0.01 eV per atom on average in the coupling's effect on the formation energy.", "The hull is built from a list of measured and predicted phases of these elements, in the same method. Most of those were relaxed by a learned potential and then loosely by DFT, which in a few left the potential's cell as it was.", "In our tests the cohesive energies of 22 transition metals missed by 0.4 eV per atom on average, and a compound carries its elements' errors in proportion.", "The states at the Fermi level are averaged over about 0.1 eV.", "A label such as P1 counts that element's sites, in the structure's order.", "The formation energy is relative to double hcp La, fcc Ir, fcc Pt and black P (measured enthalpies usually start from red P or else from white P, which lies higher).", "Our list of phases has no other structure of this formula, so none was compared."], "structure": {"origin_choice": 2, "cell": {"a": 4.296, "c": 9.504}, "sites": [["La", "2c", 0.25, 0.25, 0.2563], ["Ir", "2c", 0.25, 0.25, 0.6074], ["Pt", "2a", 0.75, 0.25, 0], ["P", "2b", 0.75, 0.25, 0.5], ["P", "2c", 0.25, 0.25, 0.8588]], "relaxed_in": "r²SCAN", "before_relaxation": {"source": "a calculated one from the Open Quantum Materials Database", "space_group": "P4/nmm", "origin_choice": 2, "cell": {"a": 4.305, "c": 9.541}, "sites": [["La", "2c", 0.25, 0.25, 0.2566], ["Ir", "2c", 0.25, 0.25, 0.6083], ["Pt", "2a", 0.75, 0.25, 0], ["P", "2b", 0.75, 0.25, 0.5], ["P", "2c", 0.25, 0.25, 0.8589]]}}, "values": {"formation_energy_eV_per_atom": -1.171, "energy_above_hull_meV_per_atom": 60, "cohesive_energy_eV_per_atom": 5.87, "band_gap_eV": 0.0, "states_at_fermi_level_per_eV_per_atom": 0.36, "unenhanced_sommerfeld_coefficient_mJ_per_K2_per_mol_of_atoms": 0.86, "density_g_per_cm3": 11.14, "volume_Å3_per_atom": 17.54, "magnetic_order": "none", "formation_energy_with_spin_orbit_eV_per_atom": -1.156, "band_gap_with_spin_orbit_eV": 0.0, "states_at_fermi_level_with_spin_orbit_per_eV_per_atom": 0.37, "dimensions_of_bonding": 3, "is_polar": false, "nearest_neighbours_Å": {"Ir–P": 2.38, "Pt–P": 2.53, "La–P": 3.16}, "neighbours": {"La": "8 P (4 at 3.16 and 4 at 3.23 Å), 4 Pt at 3.25 Å and 5 Ir (4 at 3.30 and 1 at 3.34 Å) [1 more P at 3.78 Å]", "Ir": "5 P (4 at 2.38 and 1 at 2.39 Å) and 5 La (4 at 3.30 and 1 at 3.34 Å) [distorted IrP₅ square pyramid]", "Pt": "4 P at 2.53 Å, 4 Pt at 3.04 Å and 4 La at 3.25 Å [PtP₄ tetrahedron, angles 106 to 116°]", "P1": "4 Ir at 2.38 Å and 4 La at 3.16 Å", "P2": "1 Ir at 2.39 Å, 4 Pt at 2.53 Å and 4 La at 3.23 Å"}, "shortest_distances_of_other_pairs_Å": {"Ir–Ir": 3.66}, "lowest_mixture_of_other_formulas": [{"formula": "La2Ir2Pt2P3", "space_group": "I-4m2", "share_of_atoms": 0.6, "formation_energy_eV_per_atom": -1.257, "structure_is_from": "our own calculations"}, {"formula": "IrP2", "space_group": "P2_1/c", "share_of_atoms": 0.2, "formation_energy_eV_per_atom": -0.829, "structure_is_from": "the Materials Project"}, {"formula": "LaPtP", "space_group": "P6_3/mmc", "share_of_atoms": 0.2, "formation_energy_eV_per_atom": -1.553, "structure_is_from": "the Materials Project"}], "energy_above_that_mixture_meV_per_atom": 60}, "notes_on_the_results": {"notes": ["Through its 8 P, La shares faces with 4 La and 5 Ir, edges with 4 La and 4 Pt, and corners with 4 La, 4 Ir and 8 Pt. Through its 5 P, Ir shares faces with 5 La, edges with 4 Ir, and corners with 4 La, 4 Ir (Ir–P–Ir 129°) and 4 Pt. Through its 4 P, Pt shares edges with 4 La and 4 Pt, and corners with 8 La, 4 Ir and 4 Pt (Pt–P–Pt 116°).", "No lower state came from starting with parallel or opposed spins."]}, "run_times": {"relaxation_and_ground_state": ["The learned potential PET-MAD, first guess at the structure, which DFT may not use (10 atoms): 18 s on 4 vCPUs (AMD EPYC).", "Our DFT code, r²SCAN single point, 10 runs: from 9 s (10 atoms, 196 k-points, light settings) to 28 s (20 atoms, 98 k-points, spin-polarised, light settings) on 4 vCPUs, summing to 2.8 min.", "Our DFT code, r²SCAN single point, 2 runs (20 atoms, spin-polarised, light settings): 12 s (100 k-points) and 19 s (96 k-points) on 16 vCPUs (AMD EPYC).", "Our DFT code, r²SCAN relaxation (10 atoms, 216 k-points, 5 steps): 23 s on 4 vCPUs (AMD EPYC).", "Our DFT code, r²SCAN single point with band energies (10 atoms, 256 k-points, bands at 126 k-points): 9 s on 16 vCPUs (AMD EPYC).", "Our DFT code, r²SCAN single point with density of states (10 atoms, 147 k-points, 1,176-point k-mesh for the density of states): 17 s on 4 vCPUs (AMD EPYC).", "Our DFT code, r²SCAN+SOC single point with density of states (10 atoms, 147 k-points, 1,176-point k-mesh for the density of states): 25 s on 16 vCPUs (AMD EPYC).", "Together these used 32 vCPU-minutes."]}}